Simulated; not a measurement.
{"formula": "Na3DyCl6", "space_group": "P2_1/c", "property": "phonon spectrum", "method": {"name": "harmonic phonons by finite displacements in r²SCAN+rVV10", "program": "Our DFT code for the forces and phonopy 4.13 for the interpolation, with our own scripts for the force constants and sums", "known_error": "In our tests of r²SCAN on insulators without moments, the highest optical frequency at Γ, without any longitudinal shift, was typically 1.3% from the measured one (91 crystals) and the entropy at 298 K 1.2% (62), with nine in ten within about 6 and 4%, but one soft polar mode was 30% too low."}, "notes": ["The force constants are from frozen waves at 8 distinct wavevectors, on a superlattice that is at least 13 Å across.", "The LO–TO splitting is from Born charges and ε∞ found by perturbation theory in our DFT code with r²SCAN.", "The optical frequencies at Γ are without the shift of the longitudinal modes.", "The sums over the modes are given whether or not the crystal survives to each temperature, and leave out anharmonicity and thermal expansion.", "The sums also lack the part of the 4f electrons that are held in the core.", "An instability between the calculated wavevectors could be missed, as could a weak one to a uniform strain.", "The Debye temperature is that of a Debye spectrum with the same mean frequency, and can lie far from the usual one, which rests on the sound waves.", "The dispersion's lines are in the reciprocal axes of the conventional cell, and run from Γ up to the wave that doubles the primitive cell. A point with * is interpolated, which is least sure for the lowest branches, and can make a real mode imaginary. At ζ = 0 the longitudinal modes have their shift for that direction.", "Wavevectors q are in the reciprocal axes of the conventional cell.", "Our tests of these vibrations against measurement had no crystal with a partly filled 4f shell in the core.", "The remaining notes are on the crystal's structure and ground state.", "Dy is calculated as trivalent, with its 4f electrons held in the core, so their moment and levels are left out. Its PAW file is pslibrary's, regenerated with an added f projector that was set by agreement with VASP.", "The gap in r²SCAN+rVV10 is usually too narrow, but the 4f levels that are left out, above all Pr's and Tb's, can really lie inside a wide gap, and make the real one narrower still."], "structure": {"cell": {"a": 6.7, "b": 7.226, "c": 11.932, "beta": 122.89}, "sites": [["Na", "2a", 0, 0, 0], ["Na", "4e", 0.2077, 0.0882, 0.7418], ["Dy", "2d", 0.5, 0, 0.5], ["Cl", "4e", 0.1114, 0.1802, 0.4313], ["Cl", "4e", 0.2518, 0.6917, 0.4205], ["Cl", "4e", 0.4052, 0.0625, 0.2576]], "relaxed_in": "r²SCAN+rVV10", "starting_structure": "a measured one from the Crystallography Open Database"}, "values": {"has_imaginary_modes": false, "highest_frequency_cm-1": 300, "optical_frequencies_at_gamma_cm-1": [18, 31, 53, 59, 60, 63, 63, 72, 73, 83, 85, 87, 89, 92, 92, 96, 96, 102, 104, 105, 108, 109, 117, 121, 125, 126, 129, 138, 142, 148, 150, 152, 153, 157, 160, 164, 164, 180, 185, 185, 188, 198, 201, 213, 216, 223, 231, 233, 235, 240, 243, 244, 246, 260, 261, 278, 279], "highest_longitudinal_frequency_at_gamma_cm-1": 300, "frequencies_at_zone_boundary_cm-1": {"q = (1/2, 1/2, 1/2)": [24, 24, 44, 44, 44, 44, 55, 55, 64, 64, 74, 74, 77, 77, 85, 85, 87, 87, 97, 97, 98, 98, 103, 103, 107, 107, 124, 124, 140, 140, 143, 143, 147, 147, 153, 153, 162, 162, 167, 167, 182, 182, 186, 186, 205, 205, 219, 219, 227, 227, 236, 236, 246, 246, 253, 253, 261, 261, 279, 279], "q = (0, 1/2, 0)": [26, 26, 41, 41, 50, 50, 55, 55, 68, 68, 70, 70, 78, 78, 83, 83, 93, 93, 97, 97, 106, 106, 118, 118, 119, 119, 130, 130, 132, 132, 134, 134, 140, 140, 154, 154, 157, 157, 163, 163, 180, 180, 191, 191, 199, 199, 205, 205, 227, 227, 236, 236, 243, 243, 250, 250, 275, 275, 291, 291], "q = (0, 0, 1/2)": [27, 27, 29, 29, 48, 48, 53, 53, 64, 64, 77, 77, 82, 82, 88, 88, 94, 94, 95, 95, 106, 106, 107, 107, 122, 122, 123, 123, 126, 126, 142, 142, 149, 149, 154, 154, 158, 158, 164, 164, 182, 182, 188, 188, 206, 206, 213, 213, 228, 228, 235, 235, 242, 242, 255, 255, 269, 269, 279, 279], "q = (1/2, 0, 0)": [30, 37, 40, 44, 48, 49, 51, 51, 60, 63, 71, 71, 75, 80, 84, 90, 91, 91, 96, 106, 107, 111, 112, 113, 122, 123, 123, 126, 126, 128, 138, 139, 140, 151, 152, 154, 155, 159, 160, 172, 184, 185, 186, 191, 193, 193, 209, 211, 230, 231, 233, 234, 235, 241, 245, 247, 273, 278, 288, 290], "q = (1/2, 0, 1/2)": [33, 33, 40, 40, 46, 46, 50, 50, 64, 64, 69, 69, 73, 73, 85, 85, 95, 95, 99, 99, 107, 107, 113, 113, 122, 122, 128, 128, 133, 133, 137, 137, 142, 142, 154, 154, 155, 155, 163, 163, 184, 184, 191, 191, 199, 199, 203, 203, 230, 230, 237, 237, 239, 239, 246, 246, 274, 274, 290, 290], "q = (0, 1/2, 1/2)": [35, 35, 42, 42, 45, 45, 60, 60, 64, 64, 73, 73, 74, 74, 90, 90, 95, 95, 97, 97, 112, 112, 114, 114, 121, 121, 126, 126, 135, 135, 136, 136, 144, 144, 145, 145, 158, 158, 162, 162, 182, 182, 187, 187, 194, 194, 211, 211, 230, 230, 230, 230, 243, 243, 250, 250, 278, 278, 289, 289], "q = (1/2, 1/2, 0)": [40, 40, 46, 46, 50, 50, 56, 56, 64, 64, 68, 68, 73, 73, 79, 79, 89, 89, 95, 95, 99, 99, 106, 106, 111, 111, 131, 131, 140, 140, 142, 142, 148, 148, 154, 154, 158, 158, 165, 165, 181, 181, 185, 185, 206, 206, 217, 217, 228, 228, 232, 232, 246, 246, 257, 257, 261, 261, 280, 280]}, "dispersion_cm-1": {"(ζ, 0, 0)": {"ζ = 0": [0, 0, 0, 25, 31, 53, 59, 60, 63, 63, 72, 73, 83, 85, 87, 89, 92, 96, 96, 100, 102, 104, 107, 108, 109, 117, 123, 125, 125, 138, 139, 142, 149, 151, 152, 153, 157, 160, 164, 169, 180, 185, 188, 197, 201, 205, 216, 216, 223, 232, 233, 235, 240, 244, 246, 247, 261, 278, 279, 296], "ζ = 1/4*": [26, 28, 30, 37, 45, 50, 52, 54, 63, 66, 68, 69, 79, 82, 86, 87, 90, 93, 93, 99, 107, 108, 110, 112, 116, 118, 123, 126, 132, 138, 139, 140, 147, 147, 153, 154, 155, 157, 159, 170, 182, 184, 187, 195, 197, 200, 212, 213, 226, 231, 234, 234, 238, 242, 245, 249, 266, 279, 283, 293], "ζ = 1/2": [30, 37, 40, 44, 48, 49, 51, 51, 60, 63, 71, 71, 75, 80, 84, 90, 91, 91, 96, 106, 107, 111, 112, 113, 122, 123, 123, 126, 126, 128, 138, 139, 140, 151, 152, 154, 155, 159, 160, 172, 184, 185, 186, 191, 193, 193, 209, 211, 230, 231, 233, 234, 235, 241, 245, 247, 273, 278, 288, 290]}, "(0, ζ, 0)": {"ζ = 0": [0, 0, 0, 18, 32, 53, 59, 60, 63, 63, 73, 77, 83, 85, 87, 89, 92, 93, 96, 96, 102, 104, 105, 108, 110, 117, 121, 125, 126, 129, 138, 142, 149, 150, 153, 157, 160, 162, 164, 165, 180, 185, 188, 197, 198, 202, 213, 217, 223, 231, 233, 235, 242, 243, 246, 259, 260, 278, 279, 300], "ζ = 1/4*": [20, 25, 35, 40, 42, 46, 51, 60, 61, 62, 73, 75, 77, 79, 86, 89, 90, 93, 98, 101, 101, 108, 110, 114, 116, 119, 122, 125, 129, 129, 139, 141, 144, 151, 152, 154, 158, 160, 162, 166, 179, 183, 189, 195, 197, 201, 208, 211, 224, 230, 235, 237, 239, 240, 250, 256, 265, 279, 283, 298], "ζ = 1/2": [26, 26, 41, 41, 50, 50, 55, 55, 68, 68, 70, 70, 78, 78, 83, 83, 93, 93, 97, 97, 106, 106, 118, 118, 119, 119, 130, 130, 132, 132, 134, 134, 140, 140, 154, 154, 157, 157, 163, 163, 180, 180, 191, 191, 199, 199, 205, 205, 227, 227, 236, 236, 243, 243, 250, 250, 275, 275, 291, 291]}, "(0, 0, ζ)": {"ζ = 0": [0, 0, 0, 31, 41, 53, 59, 60, 63, 70, 72, 73, 83, 85, 87, 89, 92, 92, 96, 101, 102, 104, 108, 108, 109, 117, 121, 125, 125, 138, 142, 148, 149, 151, 153, 153, 157, 160, 164, 165, 180, 185, 187, 188, 201, 208, 213, 216, 223, 233, 235, 240, 243, 244, 246, 256, 261, 278, 279, 279], "ζ = 1/4*": [14, 16, 30, 32, 38, 50, 52, 61, 65, 65, 74, 76, 85, 86, 88, 89, 89, 90, 96, 97, 102, 106, 107, 111, 116, 119, 120, 124, 126, 134, 143, 144, 148, 150, 152, 156, 158, 158, 164, 165, 180, 184, 187, 188, 203, 209, 212, 215, 224, 233, 233, 237, 241, 243, 252, 256, 262, 276, 279, 280], "ζ = 1/2": [27, 27, 29, 29, 48, 48, 53, 53, 64, 64, 77, 77, 82, 82, 88, 88, 94, 94, 95, 95, 106, 106, 107, 107, 122, 122, 123, 123, 126, 126, 142, 142, 149, 149, 154, 154, 158, 158, 164, 164, 182, 182, 188, 188, 206, 206, 213, 213, 228, 228, 235, 235, 242, 242, 255, 255, 269, 269, 279, 279]}}, "density_of_states": {"bin_width_cm-1": 20, "percent_of_modes": [0, 5, 8, 9, 10, 10, 9, 11, 4, 8, 5, 8, 6, 4, 3]}, "mean_frequency_cm-1": 144, "mean_frequency_by_element_cm-1": {"Na": 139, "Dy": 109, "Cl": 151}, "debye_temperature_of_the_mean_frequency_K": 275, "widest_gap_cm-1": 6, "branch_groups": [{"branches": 40, "range_cm-1": [0, 172], "kinetic_energy_percent": {"Cl": 58, "Na": 31, "Dy": 11}}, {"branches": 20, "range_cm-1": [178, 300], "kinetic_energy_percent": {"Cl": 64, "Na": 29}}], "zero_point_energy_meV_per_atom": 26.7, "vibrational_free_energy_meV_per_atom": {"50 K": 26, "100 K": 20, "200 K": -3, "298 K": -38, "600 K": -188, "1000 K": -447}, "vibrational_entropy_J_per_K_mol_atoms": {"50 K": 5.8, "100 K": 15.2, "200 K": 29.3, "298 K": 38.5, "600 K": 55.5, "1000 K": 68.2}, "isochoric_heat_capacity_J_per_K_mol_atoms": {"50 K": 9.5, "100 K": 17.4, "200 K": 22.5, "298 K": 23.8, "600 K": 24.6, "1000 K": 24.8}, "isochoric_specific_heat_at_298_K_J_per_g_K": 0.535, "mean_on_site_force_constant_N_per_m": {"Na": 30, "Dy": 178, "Cl": 60}, "rms_displacement_along_one_axis_at_298_K_Å": {"Na": 0.19, "Dy": 0.125, "Cl": 0.169}, "rms_displacement_along_one_axis_at_0_K_Å": {"Na": 0.081, "Dy": 0.04, "Cl": 0.067}, "rms_displacement_by_axis_at_298_K_Å": {"Na": {"a": 0.183, "b": 0.155, "c": 0.222}, "Dy": {"a": 0.13, "b": 0.119, "c": 0.13}, "Cl": {"a": 0.167, "b": 0.158, "c": 0.178}}}, "ground_state": {"method": "r²SCAN+rVV10", "program": "our DFT code", "energy_above_hull_meV_per_atom": 7, "magnetic_order_without_4f_moments": "none"}, "notes_on_the_results": {"notes": ["The zone's boundary is listed only where a wave doubles the cell. The softest mode there has 48% of its kinetic energy on Cl, 27% on Dy and 25% on Na. Na moves furthest."]}, "run_times": {"this_property": ["Our DFT code, r²SCAN+rVV10 single point (20 atoms, 32 k-points): 26 s on 4 vCPUs (AMD EPYC).", "Our DFT code, r²SCAN+rVV10 single point, 145 runs: from 8 s (20 atoms, 32 k-points) to 28 s (40 atoms, 16 k-points) on 16 vCPUs (AMD EPYC), summing to 45 min.", "Our DFT code, r²SCAN DFPT permittivity and Born charges with their ground state (20 atoms, 24 k-points, 96-point k-mesh for the field's response in a reduced basis): 3.2 min on 16 vCPUs (AMD EPYC).", "phonopy, phonon spectrum and thermal properties from given force constants (20 atoms): 5 s on 4 vCPUs (AMD EPYC).", "phonopy, phonon density of states from given force constants (20 atoms): 2 s on 4 vCPUs (AMD EPYC).", "phonopy, phonon dispersion from given force constants (20 atoms): 2 s on 4 vCPUs (AMD EPYC).", "Together these used 13 vCPU-hours."]}}